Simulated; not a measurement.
{"formula": "K4Nb2S11", "space_group": "Pca2_1", "property": "relaxed structure and ground state", "method": {"name": "r²SCAN+D3", "program": "dft", "in_general": "The crystal is relaxed with density functional theory in a plane-wave PAW code, using r²SCAN+D3, with spin. That is r²SCAN, a meta-GGA functional, with the D3(BJ) correction for dispersion forces. DFT starts from a learned potential's guess (PET-MAD or PET-OMat) where that lies near the starting structure, and from the starting structure too where the guess goes far. A few collinear magnetic orders are tried wherever a moment survives, and the relaxation keeps the starting symmetry unless such an order lowers it. All this is at 0 K, for perfectly ordered crystals, without zero-point energy, spin–orbit coupling or a Hubbard U. D3 adds an attraction between pairs of atoms, whose strength goes by their elements and their numbers of neighbours. It is used with Becke–Johnson damping and without its three-body term. D4 has one, but its pair terms differ too, since they depend on charges and have other fitted numbers. In the binding between layers, chains or molecules, that difference outweighed the triples in about half of 38 crystals that we compared. For some elements the pairs' strength can change abruptly with the number of neighbours, which put steps of up to 75 meV per atom in the energies of their measured crystals as we scaled the cells. Such steps turned up with Cr, Mn, Fe, Co, Ni, Ge, Mo, Tc, Ru, Pd, In, Sn, W, Re, Tl and Pb, though seldom with some of them."}, "values": {"volume_Å3_per_atom": 25.4, "density_g_per_cm3": 2.67, "formation_energy_eV_per_atom": -1.086, "band_gap_eV": 1.64, "least_direct_gap_eV": 1.64, "magnetic_order": "none"}, "structure": {"cell": {"a": 13.09, "b": 7.402, "c": 17.826}, "sites": [["K", "4a", 0.0376, 0.2108, 0], ["K", "4a", 0.0857, 0.1827, 0.2972], ["K", "4a", 0.2121, 0.8017, 0.1504], ["K", "4a", 0.226, 0.6498, 0.8982], ["Nb", "4a", 0.0632, 0.2591, 0.7453], ["Nb", "4a", 0.121, 0.2041, 0.5562], ["S", "4a", 0.0194, 0.4744, 0.6432], ["S", "4a", 0.0217, 0.0238, 0.6498], ["S", "4a", 0.0476, 0.7606, 1.0013], ["S", "4a", 0.0614, 0.4021, 0.4502], ["S", "4a", 0.0838, 0.7459, 0.3088], ["S", "4a", 0.1021, 0.5822, 0.7313], ["S", "4a", 0.1631, 0.0109, 0.8005], ["S", "4a", 0.1835, 0.2558, 0.8539], ["S", "4a", 0.1901, 0.9733, 0.4933], ["S", "4a", 0.2352, 0.414, 0.0727], ["S", "4a", 0.2472, 0.2341, 0.6605]], "relaxed_in": "r²SCAN+D3", "starting_structure": "a measured one from the Crystallography Open Database", "before_relaxation": {"space_group": "Pca2_1", "cell": {"a": 13.107, "b": 7.471, "c": 17.966}, "sites": [["K", "4a", 0.0452, 0.2098, 0], ["K", "4a", 0.0868, 0.179, 0.2975], ["K", "4a", 0.2196, 0.805, 0.1467], ["K", "4a", 0.2297, 0.6535, 0.8939], ["Nb", "4a", 0.0589, 0.259, 0.7413], ["Nb", "4a", 0.1165, 0.2082, 0.5527], ["S", "4a", 0.0139, 0.4718, 0.6401], ["S", "4a", 0.019, 0.0261, 0.6455], ["S", "4a", 0.0513, 0.7569, 0.9962], ["S", "4a", 0.0571, 0.4064, 0.4484], ["S", "4a", 0.084, 0.744, 0.3036], ["S", "4a", 0.0963, 0.5806, 0.7279], ["S", "4a", 0.1587, 0.0143, 0.7973], ["S", "4a", 0.179, 0.2597, 0.8488], ["S", "4a", 0.1853, 0.9848, 0.4884], ["S", "4a", 0.2408, 0.4174, 0.0695], ["S", "4a", 0.2427, 0.2385, 0.656]]}}, "measured": ["Measured at 293 K: a = 13.107 Å, b = 7.471 Å and c = 17.966 Å (European Journal of Solid State and Inorganic Chemistry 33, 527, 1996; COD 4030817). The relaxed volume is 1.8% smaller. In the measured cell, the relaxed fractional coordinates put every atom within 0.12 Å of its measured place."], "notes_on_the_results": {"notes": ["Relaxed K₄Nb₂S₁₁: space group Pca2_1, 68 atoms in the primitive cell, 25.40 Å³ per atom, 2.67 g/cm³", "Neighbours: K1 has 12 S at 3.25 to 4.19 Å and 1 Nb at 3.84 Å [2 more S at 4.76 to 4.80 Å]. K2 has 8 S at 3.19 to 3.56 Å [3 more S at 3.98 to 4.06 Å]. K3 has 10 S at 3.20 to 3.85 Å [2 more S at 4.24 to 4.27 Å]. K4 has 8 S at 3.04 to 3.57 Å [1 more S at 3.89 Å]. Nb1 and Nb2 have 7 S (6 at 2.23 to 2.52 and 1 at 2.85 to 2.86 Å) [distorted NbS₇ pentagonal bipyramid]. S1 and S11 have 1 S at 2.07 Å, 2 Nb (1 at 2.49 to 2.50 and 1 at 2.85 to 2.86 Å) and 2 K at 3.25 to 3.66 Å. S2 has 2 Nb at 2.50 Å (88° apart) and 4 K (3 at 3.28 to 3.35 and 1 at 3.85 Å). S3, S4, S6, S8 and S10 have 1 S at 2.06 to 2.08 Å, 1 Nb at 2.43 to 2.52 Å (S–S–Nb 63 to 67°) and 3 K at 3.07 to 3.57 Å. S5 has 1 Nb at 2.23 Å and 4 K (3 at 3.04 to 3.31 and 1 at 3.77 Å). S7 has 1 S at 2.06 Å, 1 Nb at 2.46 Å (S–S–Nb 66°) and 4 K at 3.30 to 3.56 Å. S9 has 1 Nb at 2.23 Å and 5 K (3 at 3.13 to 3.33 and 2 at 3.98 to 4.06 Å). The shortest Nb–Nb distance is 3.48 Å.", "Formation energy: −1.086 eV per atom, from bcc K (space group Im-3m), bcc Nb (space group Im-3m) and orthorhombic S₈ (space group Fddd).", "Magnetism: no moments survive from a start with parallel spins.", "Band gap (r²SCAN+D3): 1.64 eV, direct, at the zone-boundary point k = (0, 0.5, 0). The conduction bands are as low at a point near k = (0.22, 0.5, 0), to within 0.01 eV. Here k is in the reciprocal axes of the conventional cell."]}, "run_times": {"this_calculation": ["The learned potential PET-MAD, first guess at the structure, which DFT may not use (68 atoms): 13 s on 4 vCPUs (Intel Xeon).", "r²SCAN+D3 single point, 2 runs (68 atoms): 61 s (45 k-points) and 70 s (6 k-points, spin-polarised) on 16 vCPUs.", "r²SCAN+D3 relaxation (68 atoms, 6 k-points, 7 steps): 39 s on 16 vCPUs (AMD EPYC).", "r²SCAN+D3 single point with band energies, 2 runs (68 atoms, 6 k-points): 59 s (bands at 29 k-points) and 2.2 min (bands at 31 k-points) on 16 vCPUs.", "s-dftd3, D3 dispersion energies at several volumes (68 atoms): 1 s on 4 vCPUs (Intel Xeon).", "Together these used 98 vCPU-minutes."]}}